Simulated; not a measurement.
{"what": "The passage of one Ti atom through monolayer 1T-ZrS₂ with two S vacancies, one in each face and as close as they can be.", "series": ["Metals through monolayer 1T-ZrS₂ with two S vacancies, one in each face and as close as they can be (the metal changes)", "Ti through openings in monolayer 1T-ZrS₂ (the opening changes)", "Ti through sheets with two chalcogen vacancies, one in each face and as close as they can be (the sheet changes)"], "method": "Plane-wave PAW DFT in our DFT code, with a smooth cutoff about 360 eV, Gaussian smearing of 0.01 eV, a dipole correction and a search for lower electronic states at each minimum and top. Structures, and every value that names no other method, are from r²SCAN+rVV10 on Γ alone, at its own lattice constant. The values of HSE06+rVV10, rev-vdW-DF2, RPBE are single points at those structures, and not their own minima or saddles. HSE06's rVV10 has our DFT code's own fitted damping. RPBE has no dispersion. Each value under energies includes the change that r²SCAN+rVV10 gave on a Γ-centred 3×3 k-mesh. The periodic cell is neutral, with one guest, and the sheet free-standing, with no substrate, metal film or field. Energies are static, with no zero-point or thermal terms, and with collinear spin and no spin–orbit coupling.", "search": "The learned potential PET-MAD-S 1.6 proposed the structures: it dropped the atom on up to ten spots of each face (or of one, where they're alike) and put it at 16 random places in the sheet, all within 3.4 Å of the defect's middle, and relaxed 14 ways through, of which 3 had their minima relaxed in DFT. The minima and tops given here were then relaxed in r²SCAN+rVV10, with every atom free and the cell fixed, the tops by a climbing elastic band. The atom was also dropped into the widest channel in r²SCAN+rVV10 itself. The path is the lowest over all those hops, which may be joined through copies by symmetry. Hops that looked far lower than the highest weren't climbed. No path was tried on which the atom stays behind in place of one of the sheet's, so a lower route may exist. Bands were split at their relaxed dips, which then count as stops. The landings and the path were chosen on the coarser k-mesh. In choosing the deepest minimum, one more within 0.15 eV of the lowest was also compared on the finer one.", "lab_check": "The barriers are unchecked, as we found no measured one for a metal's passage through a known opening. Against related measurements, mostly on supported sheets or bulk crystals, r²SCAN+rVV10 missed two of our marks. Taking a top under the free atom's energy plus 0.3 eV as passable, it gave 4 of 5 reported outcomes (3 of them inferred with DFT's help), but not the only one that was blocked, Au at bilayer silica. For K on graphene it gave a binding 46% (0.46 eV) stronger, and a height just over 7% lower, than those on graphite, against marks of 25% and 7%. It met our marks on 6 bond lengths in graphene's holes (1.2% off on average; 4 are EXAFS fits of N-doped carbon powders) and on adatoms' sites and magnetism (5 of 6 right, but not Co's site).", "known_errors": "The search can miss a lower path or minimum. A second one, with other random starts and twice the effort, moved 5 of 58 random cases' barriers by over 0.1 eV: one down by 0.4 eV (53%), and four up by 8 to 14%. Another learned potential led DFT to a barrier over 0.1 eV lower in 2 of 27 (by 4 to 5%), and to such a deeper minimum in 1 of 28 (by 7% of its binding). Cells about twice as large moved 10 barriers by 0.05 eV on average (1.5% of their mean, but 45% of the smallest), and their binding energies by up to 7%, though the cases that depend most on the k-mesh weren't among them. In 4 cases VASP, on the same structures, differed by up to 0.02 eV in the barrier (at most 8%) and up to 0.13 eV in the binding energy (29% of that one).", "definitions": "A minimum counts if the guest has pulled none of the sheet's atoms from its place and lies within 4.2 Å of the defect's axis, or else only where no other was found. A landing is the lowest such one that an atom dropped from that side relaxed into, which can lie within the sheet, or at which the proposed paths stopped at over 1.9 Å from the middle on that side, if the way from there has the same top. A barrier is the path's top over that landing, so it leaves out the energy to get away again afterwards. The binding energy is the free atom's and the empty sheet's, less that of the deepest minimum that counts, which needn't lie on the path. A height is over the sheet's middle plane, as that lies about the atom. The solid metal is hcp Ti. A stop at which one of the sheet's atoms has crossed to the other face is no landing.", "empty_sheet": {"cell": "Zr16S30", "unstrained_lattice_constant_A": 3.678, "faces_are_alike": true, "widest_straight_channel_radius_to_the_nuclei_A": 2.24, "cell_moment_muB": {"r²SCAN+rVV10": 2.0, "HSE06+rVV10": 2.0, "rev-vdW-DF2": 2.0, "RPBE": 2.0}, "about_the_moments": "On the finer k-mesh r²SCAN+rVV10 gives the cell 2.22 μB, so these moments, and the splitting of any levels, come partly from the coarser one.", "highest_filled_and_lowest_empty_level_from_the_upper_vacuum_eV": {"r²SCAN+rVV10": [-5.22, -5.12], "HSE06+rVV10": [-5.25, -4.98]}, "about": "This is the lowest form that was found from starts near the plain cut. One whose atoms have hopped to other sites could be lower.", "largest_move_as_the_opening_relaxed_A": 0.41}, "free_atom_moment_muB": {"r²SCAN+rVV10": 4.0, "HSE06+rVV10": 2.0, "rev-vdW-DF2": 3.47, "RPBE": 3.67}, "outcome": "A trap lies on the path, out of which the atom has to climb about 1.4 eV in r²SCAN+rVV10, more than the barrier from above. In r²SCAN+rVV10 the cell's moment is 2 μB at the upper landing and 0 at the top, so the barrier assumes that the spin changes freely on the way.", "energies": {"barrier_from_above_eV": {"r²SCAN+rVV10": 0.97, "HSE06+rVV10": 0.75, "rev-vdW-DF2": 1.04, "RPBE": 1.05}, "top_over_the_free_atom_eV": {"r²SCAN+rVV10": -3.35, "HSE06+rVV10": -3.26, "rev-vdW-DF2": -3.96, "RPBE": -3.41}, "top_over_the_deepest_minimum_eV": {"r²SCAN+rVV10": 1.43, "HSE06+rVV10": 1.28, "rev-vdW-DF2": 1.34, "RPBE": 1.3}, "top_over_the_solid_metal_eV": {"r²SCAN+rVV10": 1.52}, "deepest_minimum_over_an_adatom_on_the_perfect_sheet_eV": {"HSE06+rVV10": -0.31, "rev-vdW-DF2": -0.13, "RPBE": -0.12}, "top_over_an_adatom_on_the_perfect_sheet_eV": {"r²SCAN+rVV10": 1.24, "HSE06+rVV10": 0.97, "rev-vdW-DF2": 1.2, "RPBE": 1.19}}, "landing_from_above": {"height_A": 2.11, "nearest_neighbours_A": {"S": [2.32, 2.4, 2.58], "Zr": [2.77, 3.02, 3.31]}, "guest_hirshfeld_moment_muB": 0.53, "guest_bader_charge_e": 1.08, "sheet_bonds_opened": ["S–Zr from 2.64 to 4.56 Å"], "sheet_bonds_made": ["S–Zr from 4.62 to 2.63 Å"], "largest_move_of_a_sheet_atom_A": 2.04, "cell_moment_muB": {"r²SCAN+rVV10": 2.0, "HSE06+rVV10": 2.0, "rev-vdW-DF2": 2.0, "RPBE": 2.0}, "highest_filled_and_lowest_empty_level_from_the_upper_vacuum_eV": {"r²SCAN+rVV10": [-4.77, -4.61], "HSE06+rVV10": [-4.79, -4.46]}}, "deepest_minimum": {"height_A": 2.33, "nearest_neighbours_A": {"S": [2.31, 2.31, 2.32], "Zr": [2.95, 3.01, 3.1]}, "guest_hirshfeld_moment_muB": 0.18, "guest_bader_charge_e": 1.27, "sheet_bonds_opened": ["S–Zr from 2.64 to 4.69 Å"], "sheet_bonds_made": ["S–Zr from 4.62 to 2.62 Å"], "largest_move_of_a_sheet_atom_A": 3.43, "cell_moment_muB": {"r²SCAN+rVV10": 2.0, "HSE06+rVV10": 2.0, "rev-vdW-DF2": 2.0, "RPBE": 2.0}, "highest_filled_and_lowest_empty_level_from_the_upper_vacuum_eV": {"r²SCAN+rVV10": [-4.63, -4.39], "HSE06+rVV10": [-4.74, -4.24]}}, "top_of_the_path": {"height_A": 1.38, "nearest_neighbours_A": {"S": [2.27, 2.34, 2.35], "Zr": [2.93, 3.18, 3.22]}, "guest_hirshfeld_moment_muB": 1.03, "guest_bader_charge_e": 1.26, "sheet_bonds_opened": ["S–Zr from 2.49 to 4.12 Å", "S–Zr from 2.64 to 4.25 Å"], "sheet_bonds_made": ["S–Zr from 4.22 to 2.46 Å", "S–Zr from 4.62 to 2.58 Å"], "largest_move_of_a_sheet_atom_A": 2.7, "cell_moment_muB": {"r²SCAN+rVV10": 0.0, "HSE06+rVV10": 0.0, "rev-vdW-DF2": 0.0, "RPBE": 0.0}, "highest_filled_and_lowest_empty_level_from_the_upper_vacuum_eV": {"r²SCAN+rVV10": [-5.22, -5.07], "HSE06+rVV10": [-5.29, -4.94]}, "energy_of_bending_the_sheet_alone_eV": 1.63}, "path": {"about": "From above to below, in r²SCAN+rVV10, without the finer mesh. Energies count from the landing from above, and the images' include the smearing's entropy.", "steps": [{"minimum_eV": 0.0, "height_A": 2.11, "nearest_neighbours_A": {"S": [2.32, 2.4, 2.58], "Zr": [2.77, 3.02, 3.31]}}, {"hop": "climbed", "top_eV": 0.19, "images_height_A": [2.11, 2.11, 2.11, 2.09, 2.1], "images_eV": [0.0, 0.08, 0.19, 0.08, 0.01], "images_cell_moment_muB": [2.0, 2.0, 2.0, 2.0, 0.0]}, {"minimum_eV": 0.01, "height_A": 2.1, "nearest_neighbours_A": {"S": [2.31, 2.39, 2.58], "Zr": [2.81, 2.96, 3.3]}}, {"hop": "climbed", "top_eV": 0.31, "images_height_A": [2.1, 1.72, 1.78, 2.12, 2.26, 2.31, 2.33], "images_eV": [0.01, 0.11, 0.31, -0.01, -0.24, -0.32, -0.41], "images_cell_moment_muB": [0.0, 0.0, 0.0, 2.0, 2.0, 2.0, 2.0]}, {"minimum_eV": -0.41, "height_A": 2.33, "nearest_neighbours_A": {"S": [2.31, 2.31, 2.32], "Zr": [2.95, 3.01, 3.1]}}, {"hop": "climbed", "top_eV": 0.85, "images_height_A": [2.33, 2.28, 2.14, 1.87, 1.75, 1.59, 1.85, 1.94, 2.09], "images_eV": [-0.41, -0.28, -0.05, 0.57, 0.85, 0.65, 0.26, -0.17, -0.38], "images_cell_moment_muB": [2.0, 2.0, 2.0, 2.0, 2.0, 0.0, 2.0, 2.0, 2.0]}, {"minimum_eV": -0.38, "height_A": 2.09, "nearest_neighbours_A": {"S": [2.31, 2.32, 2.33], "Zr": [2.91, 2.97, 3.01]}}, {"hop": "a copy of another by symmetry", "top_eV": 1.03, "images_height_A": [2.08, 1.98, 1.98, 1.38, 0.25, -1.02, -1.34, -2.11, -2.1], "images_eV": [-0.38, 0.24, 0.7, 1.03, 0.61, 0.59, 0.28, 0.01, 0.01], "images_cell_moment_muB": [2.0, 2.0, 0.0, 0.0, 0.0, 0.0, 0.0, 0.0, 0.0]}, {"minimum_eV": 0.01, "height_A": -2.1, "nearest_neighbours_A": {"S": [2.31, 2.39, 2.58], "Zr": [2.81, 2.96, 3.3]}}, {"hop": "a copy of another by symmetry", "top_eV": 0.19, "images_height_A": [-2.1, -2.09, -2.11, -2.11, -2.11], "images_eV": [0.01, 0.08, 0.19, 0.08, 0.0], "images_cell_moment_muB": [0.0, 2.0, 2.0, 2.0, 2.0]}, {"minimum_eV": 0.0, "height_A": -2.11, "nearest_neighbours_A": {"S": [2.32, 2.4, 2.58], "Zr": [2.77, 3.02, 3.31]}}], "crosses_this_far_from_the_axis_A": 1.4, "higher_paths_tops_eV": [1.3, 1.37, 1.51]}, "structures": {"about": "Cartesian positions in Å, from r²SCAN+rVV10, of the guest and of 24 of the sheet's atoms about its way.", "cell": [[14.714, 0.0, 0.0], [-7.357, 12.742, 0.0], [0.0, 0.0, 17.0]], "empty": ["Zr -1.08 1.88 0.00", "Zr -2.81 4.87 0.00", "S -0.90 3.76 1.49", "S -2.80 2.66 -1.49", "Zr 2.81 -4.87 0.00", "Zr 1.08 -1.88 0.00", "S 2.80 -2.66 1.49", "S 0.90 -3.76 -1.49", "Zr 3.03 1.75 -0.27", "S 4.54 0.57 1.35", "S 2.62 -0.50 -1.39", "Zr 0.93 4.80 -0.05", "S 2.76 3.65 1.35", "S 0.88 2.52 -1.39", "Zr 4.62 -1.59 -0.05", "S -4.75 -2.74 1.58", "Zr -4.62 1.59 0.05", "S -2.62 0.50 1.38", "S -4.54 -0.57 -1.35", "S -4.58 3.71 1.49", "Zr -0.93 -4.80 0.05", "Zr -3.03 -1.75 0.27", "S -0.88 -2.52 1.39", "S -2.76 -3.65 -1.35"], "landing_from_above": ["Ti 2.12 -0.50 1.58", "Zr -1.13 1.77 0.35", "Zr -2.81 4.85 0.10", "S -0.91 3.79 1.64", "S -2.84 2.51 -1.17", "Zr 2.80 -4.83 -0.21", "Zr 1.44 -1.71 -0.82", "S 2.68 -2.70 1.15", "S 0.91 -3.97 -1.75", "Zr 2.83 1.52 -0.55", "S 4.30 0.45 1.31", "S 3.08 -0.49 -2.14", "Zr 0.93 4.79 -0.01", "S 2.67 3.44 1.28", "S 0.64 2.44 -1.33", "Zr 4.64 -1.65 -0.23", "S -4.68 -2.73 1.77", "Zr -4.76 1.60 0.38", "S -2.92 0.67 1.89", "S -4.51 -0.52 -1.09", "S -4.66 3.83 1.67", "Zr -0.87 -5.12 -0.25", "Zr -3.03 -1.48 0.53", "S -0.29 -0.70 0.69", "S -2.57 -3.41 -1.01"], "deepest_minimum": ["Ti 0.97 2.70 2.20", "Zr -0.81 1.72 -0.02", "Zr -2.68 4.73 -0.16", "S -0.92 3.78 1.41", "S -2.70 2.58 -1.54", "Zr 2.83 -4.84 -0.08", "Zr 0.80 -1.79 0.41", "S 2.84 -2.67 1.48", "S 0.92 -3.48 -1.37", "Zr 2.74 1.86 0.01", "S 4.52 0.50 1.27", "S 0.99 0.51 1.46", "Zr 0.96 4.73 -0.15", "S 2.84 3.85 1.47", "S 0.96 2.54 -1.67", "Zr 4.90 -1.77 0.23", "S -4.63 -2.79 1.43", "Zr -4.54 1.59 -0.08", "S -2.65 0.54 1.36", "S -4.46 -0.58 -1.48", "S -4.55 3.71 1.34", "Zr -0.93 -4.89 -0.12", "Zr -2.89 -1.68 0.17", "S -0.99 -2.77 1.62", "S -2.67 -3.61 -1.47"], "top_of_the_path": ["Ti -1.06 -0.11 1.49", "Zr -2.57 2.61 2.14", "Zr -2.64 4.85 0.11", "S -0.79 4.25 1.99", "S -2.29 2.30 -0.35", "Zr 2.80 -4.82 -0.26", "Zr 1.26 -1.60 -0.19", "S 2.89 -2.59 1.24", "S 1.02 -3.63 -1.70", "Zr 3.06 1.48 -0.19", "S 4.70 0.47 1.23", "S 2.91 -0.51 -1.82", "Zr 0.92 5.05 0.34", "S 2.80 3.60 1.22", "S 0.81 0.81 0.61", "Zr 4.72 -1.61 -0.41", "S -4.79 -2.77 1.39", "Zr -4.67 1.49 0.07", "S -3.34 0.19 1.97", "S -4.52 -0.47 -1.55", "S -4.66 3.77 1.54", "Zr -0.87 -4.70 -0.25", "Zr -3.09 -1.68 0.07", "S -0.82 -2.43 1.12", "S -2.75 -3.59 -1.60"]}, "run_times": ["relaxation with r²SCAN+rVV10 in our DFT code (3 atoms): 7 s on 8 vCPUs (AMD EPYC).", "starting structures, relaxed by the learned potential PET-MAD-S 1.6 (46 atoms): 48 s on 4 vCPUs (AMD EPYC).", "r²SCAN+rVV10 relaxations in our DFT code, with searches for lower electronic states, 34 runs (46 to 47 atoms): 134 to 474 s each on 16 vCPUs (AMD EPYC, AMD EPYC 9755).", "a search for resting places and paths, by the learned potential PET-MAD-S 1.6 (47 atoms): 827 s on 8 vCPUs (AMD EPYC).", "r²SCAN+rVV10 climbing elastic band in our DFT code, with a search for lower electronic states at its top, 16 runs (47 atoms): 479 to 1,658 s each on 16 vCPUs (AMD EPYC, AMD EPYC 9755, Intel Xeon).", "single points in our DFT code, with searches for lower electronic states, by r²SCAN+rVV10, rev-vdW-DF2, RPBE, 6 runs (1 to 47 atoms): 282 to 495 s each on 16 vCPUs (AMD EPYC).", "HSE06+rVV10 single point in our DFT code, started from r²SCAN+rVV10's, with searches for lower electronic states, 3 runs (46 to 47 atoms): 29 to 46 s each on one H200.", "HSE06+rVV10 single point in our DFT code, started from r²SCAN+rVV10's, with searches for lower electronic states, 2 runs (1 to 47 atoms): 19 to 32 s each on one H100.", "single points in our DFT code, with searches for lower electronic states, by r²SCAN+rVV10 (46 atoms): 130 s on 16 vCPUs (AMD EPYC).", "r²SCAN+rVV10 single points of the free atom in our DFT code, from 2 starts of its spin, with searches for lower electronic states (1 atoms): 223 s on 8 vCPUs (Intel Xeon).", "rev-vdW-DF2 single points of the free atom in our DFT code, from 2 starts of its spin, with searches for lower electronic states (1 atoms): 129 s on 8 vCPUs (Intel Xeon).", "RPBE single points of the free atom in our DFT code, from 2 starts of its spin, with searches for lower electronic states (1 atoms): 143 s on 8 vCPUs (Intel Xeon).", "HSE06+rVV10 single points of the free atom in our DFT code, from 2 starts of its spin, with searches for lower electronic states (1 atoms): 151 s on 8 vCPUs (AMD EPYC).", "r²SCAN+rVV10 relaxation of the solid metal in our DFT code (2 atoms): 10 s on 8 vCPUs (AMD EPYC)."]}